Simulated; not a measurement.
{"formula": "C9H14N4O", "space_group": "P-1", "property": "band gap under pressure", "method": {"name": "r²SCAN+rVV10, from cells of slightly less and more volume with the shape and atoms relaxed, at 0 K", "program": "dft", "known_error": "In our tests of r²SCAN on nine mostly stiff crystals without moments, the gap's dE/d ln V was on average 1.0 eV from the measured one and its dE/dP 7 meV per GPa, though a soft crystal's error per GPa can be many times that."}, "notes": ["Its molecules, chains or layers are only weakly bound to one another, so the modulus, and any slope per GPa, is rough.", "The remaining notes are on the crystal's structure and ground state.", "In a crystal of molecules, the gap in r²SCAN+rVV10 was typically 35 to 45% narrower than by G₀W₀ in our tests."], "structure": {"cell": {"a": 6.325, "b": 8.109, "c": 9.042, "alpha": 105.7, "beta": 91.21, "gamma": 93.62}, "sites": [["C", "2i", -0.0132, 0.3457, 0.1416], ["C", "2i", 0.05, 0.422, 0.3142], ["C", "2i", 0.2062, 0.1124, 0.1244], ["C", "2i", 0.2518, 0.025, 0.6669], ["C", "2i", 0.278, 0.3802, 0.3413], ["C", "2i", 0.2792, 0.1829, 0.2966], ["C", "2i", 0.3489, 0.3675, 0.0683], ["C", "2i", 0.4244, 0.4523, 0.2376], ["C", "2i", 0.484, 0.1172, 0.3288], ["H", "2i", -0.0149, 0.1432, 0.6484], ["H", "2i", 0.056, 0.6323, 0.6145], ["H", "2i", 0.0488, 0.5526, 0.9113], ["H", "2i", 0.039, 0.561, 0.3486], ["H", "2i", 0.0647, 0.0254, 0.1135], ["H", "2i", 0.1135, 0.1952, 0.8319], ["H", "2i", 0.1542, 0.7437, 0.8747], ["H", "2i", 0.1654, 0.1364, 0.3688], ["H", "2i", 0.312, 0.4645, 0.0101], ["H", "2i", 0.3295, 0.0415, 0.058], ["H", "2i", 0.3275, 0.4335, 0.4622], ["H", "2i", 0.4197, 0.5918, 0.2668], ["H", "2i", 0.4112, 0.5734, 0.7423], ["H", "2i", 0.4693, 0.2912, 0.0025], ["O", "2i", 0.4165, 0.8138, 0.5345], ["N", "2i", 0.12, 0.1516, 0.7142], ["N", "2i", 0.1573, 0.2513, 0.0569], ["N", "2i", 0.2354, 0.9093, 0.5315], ["N", "2i", 0.423, 0.0102, 0.7579]], "relaxed_in": "r²SCAN+rVV10", "starting_structure": "a measured one from the Crystallography Open Database"}, "values": {"gap_slope_with_pressure_meV_per_GPa": -90.3, "gap_slope_with_log_volume_eV": 1.15, "least_direct_gap_slope_with_log_volume_eV": 1.14, "hydrostatic_bulk_modulus_GPa": 12.8}, "ground_state": {"method": "r²SCAN+rVV10", "program": "dft", "energy_above_hull_meV_per_atom": 208, "band_gap_eV": 3.94, "magnetic_order": "none"}, "notes_on_the_results": {"notes": ["With 2% less and more volume (steps of 0.02 in ln V), and the shape and atoms relaxed, the pressure changes by +0.28 and −0.23 GPa, which is a bulk modulus of 12.8 GPa. Each 1% of volume changes a by 0.39%, b by 0.47% and c by 0.11%, and the angles too.", "The r²SCAN+rVV10 gap changes by −23 meV when squeezed and by +23 meV when stretched, so dE/d ln V is 1.15 eV and dE/dP is −90.3 meV per GPa.", "The least direct gap changes by −23 meV when squeezed and by +22 meV when stretched, so its dE/d ln V is 1.14 eV and its dE/dP is −89.3 meV per GPa.", "The remaining notes are on the crystal's structure and ground state.", "Its volume ends 8% smaller than in the measured structure from which it began. The calculation leaves out thermal and zero-point expansion."]}, "run_times": {"this_property": ["r²SCAN+rVV10 relaxation in a fixed cell, 11 runs (56 atoms, 96 k-points): from 16 s (1 step) to 73 s (9 steps) on 16 vCPUs (AMD EPYC), summing to 8.5 min.", "r²SCAN+rVV10 single point with band energies, 3 runs (56 atoms, 24 k-points): from 11 s to 14 s (both of those: bands at 57 k-points) on 16 vCPUs (AMD EPYC), summing to 36 s.", "Together these used 2.4 vCPU-hours."]}}